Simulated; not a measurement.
{"formula": "Mg4Se3S", "space_group": "Pmn2_1", "property": "lattice thermal conductivity", "of": {"temperature_K": 600}, "method": {"name": "the phonons' Boltzmann equation with three-phonon, four-phonon and isotope scattering, and wave-like tunnelling between branches, on forces from r²SCAN+rVV10", "program": "The DFT code, phono3py 4.13 and FourPhonon 1.3, with our own scripts for the force constants", "known_error": "In our tests near 300 K, some in PBEsol, crystals that were too anharmonic for this method or had imaginary modes came out at 0.3 to 4 times the measured value."}, "notes": ["Se and S are ordered here on sites with like surroundings, over which a real sample may mix them at random. The conductivity is the ordered model's. Scattering by disorder is left out, so the disordered alloy's may be several times lower, above all where it mixes unlike masses.", "An element's sites are numbered in the order in which the structure lists them.", "Wavevectors q are in the reciprocal axes of the conventional cell.", "The remaining notes are on the crystal's structure and ground state.", "The gap in r²SCAN+rVV10 is typically 20 to 30% too narrow, by our tests."], "caution": "Some of these results are doubtful; see the notes after them.", "structure": {"cell": {"a": 8.323, "b": 7.207, "c": 6.699}, "sites": [["Mg", "2a", 0, 0.1541, 0], ["Mg", "2a", 0, 0.8302, 0.4823], ["Mg", "4b", 0.2429, 0.6712, 0.0006], ["Se", "2a", 0, 0.163, 0.6161], ["Se", "4b", 0.2492, 0.3322, 0.1167], ["S", "2a", 0, 0.8316, 0.1162]], "relaxed_in": "r²SCAN+rVV10", "starting_structure": "a calculated one from the Alexandria database"}, "values": {"conductivity_W_per_m_K": null}, "ground_state": {"method": "r²SCAN+rVV10", "program": "dft", "energy_above_hull_meV_per_atom": 29, "magnetic_order": "none"}, "notes_on_the_results": {"notes": ["The conductivity isn't settled, since in displacements as large as thermal motion's at 600 K the cubic forces are 30.2% of the harmonic ones, and we trust force constants of the lattice at rest only up to 30%. Its phonons' widths are on average 2.3% of their frequencies. The fitted force constants give no imaginary phonon.", "The solution itself came to 5.09 W/(m K), as a mean over directions. That and the figures below may be far off, and count as no values. In our tests, crystals that were too anharmonic mostly came out at 0.4 to 0.9 times their measured conductivities, but CuI at 4 times. The force constants were fitted to the forces in 86 randomly displaced supercells, with Born charges found by perturbation theory with r²SCAN.", "By direction, the solution came to 4.83 W/(m K) along a, 4.64 along b and 5.80 along c.", "The heat capacity is 1.61 MJ/(m³ K). In displacements as large as classical thermal motion's, the cubic forces are 30% of the harmonic ones. The strongest bonds set that figure, which says little of a loosely held atom. Over all the modes, most of which carry little heat, the phonons' widths are on average 2.3% of their frequencies. Four-phonon collisions make 21% of the scattering of those that carry the heat.", "Half of the heat is carried by phonons below 45 cm⁻¹, and nine tenths below 104, in a spectrum that reaches 382 and whose widest gap runs from 201 to 262. Half is carried by free paths of over 51 nm, in modes that hold 1.3% of the heat capacity. Half is carried by phonons that are faster than 2.2 km/s, and half by those that live longer than 23 ps. These medians follow whichever modes still carry the heat, so more scattering can raise them.", "By frequency, 39% of the heat is carried below 40 cm⁻¹, and from there, in steps of 20 cm⁻¹, the shares are 30, 12, 8, 6 and 3%, with 3% above 140. By branch, counted from the lowest at each wavevector, the first 6 carry 22, 26, 22, 4, 3 and 2%, and the other 42 together 22%.", "These are the 8 modes with the largest shares of the heat on this mesh of 441 wavevectors, each with its number of equivalent wavevectors, its frequency, speed and lifetime, and their joint share: branch 3 at q = (1/7, 1/7, 1/9), ×8, 51 cm⁻¹, 4.6 km/s, 25 ps, 3.0%; branch 3 at q = (0, 0, 1/9), ×2, 31 cm⁻¹, 5.5 km/s, 59 ps, 2.8%; branch 3 at q = (1/7, 0, 1/9), ×4, 39 cm⁻¹, 4.8 km/s, 38 ps, 2.5%; branch 3 at q = (0, 1/7, 1/9), ×4, 42 cm⁻¹, 4.8 km/s, 32 ps, 2.3%; branch 3 at q = (1/7, 1/7, 0), ×4, 43 cm⁻¹, 4.7 km/s, 33 ps, 2.3%; branch 3 at q = (0, 1/7, 0), ×2, 33 cm⁻¹, 4.9 km/s, 46 ps, 2.3%; branch 3 at q = (1/7, 0, 0), ×2, 29 cm⁻¹, 4.9 km/s, 55 ps, 2.2%; branch 2 at q = (1/7, 0, 1/9), ×4, 22 cm⁻¹, 3.0 km/s, 76 ps, 1.9%. The modes nearest Γ also stand for the longer waves that the mesh misses, so their shares, and those of the lowest frequencies, depend on the mesh. The four-phonon rates are sampled at random, so the lifetime and share of a mode that is scattered mostly that way can be far off.", "It would be 28% higher without four-phonon scattering, 2% higher with one isotope of each element, and 1% lower by relaxation times, which treat every collision as resisting the flow. Tunnelling between modes gives 4% of it, or 0.21 W/(m K), which is left out of the shares of the heat above. Our own correction for the longest sound waves, which phono3py's mesh samples poorly, gives 12% of the conductivity. In grains of 100 nm, whose walls scatter every phonon, it is 3.22 W/(m K), or 63% as much. Of the heat in those grains, tunnelling aside, half is carried below 57 cm⁻¹ and nine tenths below 116, and the lowest three branches carry 55%. With the bulk crystal's tunnelling, the conductivity within such a grain is 3.07 W/(m K) along a, 2.93 along b and 3.68 along c. Tunnelling isn't calculated again for the mean values without four-phonon scattering, with one isotope of each element and in grains, but is held at 0.21 W/(m K).", "By the fitted force constants, the lowest optical mode at Γ is 58 cm⁻¹, moving the atoms mostly along a, with 76% of its kinetic energy on Se (73% on Se2) and 23% on Mg (11% on Mg1 and 11% on Mg2); and the lowest mode of the waves that double the cell, at q = (0, 1/2, 0), is 42 cm⁻¹, moving the atoms mostly along a, with 69% of its kinetic energy on Se (53% on Se2 and 16% on Se1) and 25% on Mg.", "A separate calculation of its harmonic spectrum, by frozen waves, found no imaginary mode at its own wavevectors.", "The remaining notes are on the crystal's structure and ground state.", "Learned potentials relaxed some other structures of this formula and put them higher, and DFT didn't calculate them, so one may still be lower."]}, "run_times": {"this_property": ["Drawing of randomly displaced supercells: 2 s on 4 vCPUs (Intel Xeon).", "r²SCAN+rVV10 single point, 90 runs: from 10 s (64 atoms, 4 k-points) to 65 s (80 atoms, 6 k-points) on 16 vCPUs, summing to 33 min.", "r²SCAN DFPT permittivity and Born charges with their ground state (16 atoms, 24 k-points, further k-points of its own for the field's response): 23 s on 16 vCPUs (AMD EPYC).", "phono3py and FourPhonon, phonon Boltzmann transport with three-phonon scattering and randomly sampled four-phonon processes, after a fit of force constants to given forces (16 atoms, 441 three-phonon q-points): 2.9 min on 16 vCPUs (Intel Xeon).", "Together these used 9.6 vCPU-hours."]}}